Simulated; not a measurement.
{"formula": "BaCo2Sn4O11", "space_group": "C2/c", "property": "relaxed structure and formation energy", "method": {"name": "r²SCAN+U (U = 2.3 eV on Co)", "program": "dft", "known_error": "On oxides and halides with a U in our tests, it missed measured formation enthalpies by 0.03 eV per atom and volumes by 1% on average. Its competing phases and elements may have used any of our builds. Put on one zero, their energies agreed within 0.13 meV per atom in nine of ten, but about one magnetic run in fifty ended in another state."}, "notes": ["A learned potential took the relaxation's first steps, and DFT finished it. No distortion of lower symmetry was looked for, except any that an order of spins or orbitals brings, so the crystal may be unstable against one.", "The values with spin–orbit coupling rest on a further run, with no atom moved and the spins started along c. All the others leave it out.", "The hull is built from a list of measured and predicted phases of these elements, in the same method. Most of those were relaxed by a learned potential and then loosely by DFT, which in a few left the potential's cell as it was.", "The energies of the metals with a U, and of O₂, F₂ and Cl₂, each have a shift that is fitted to measured formation enthalpies.", "A label such as Co1 counts that element's sites, in the structure's order.", "The formation energy is relative to bcc Ba, Co's fitted energy, grey Sn and O₂'s fitted energy.", "Its gap is called direct or indirect in the zone of the magnetic cell, which is twice as large as the crystal's primitive cell and folds its bands.", "In our tests on oxides, the gap in r²SCAN with a U missed measured ones by 0.5 eV on average, and was about as often too wide as too narrow.", "r²SCAN+U can choose the wrong magnetic order, or give one to a crystal that really has none."], "caution": "Some of these results are doubtful; see the notes after them.", "structure": {"cell": {"a": 6.079, "b": 10.611, "c": 14.092, "beta": 89.94}, "sites": [["Ba", "4e", 0, 0.1681, 0.25], ["Co", "4c", 0.25, 0.25, 0], ["Co", "4e", 0, 0.8317, 0.25], ["Sn", "4a", 0, 0, 0], ["Sn", "4d", 0.25, 0.25, 0.5], ["Sn", "8f", 0.0079, 0.4971, 0.3538], ["O", "4e", 0, 0.6449, 0.25], ["O", "8f", 0.0042, 0.3262, 0.4188], ["O", "8f", 0.0083, 0.1636, 0.5773], ["O", "8f", 0.2209, 0.425, 0.2472], ["O", "8f", 0.2369, 0.0849, 0.0815], ["O", "8f", 0.2425, 0.0862, 0.4173]], "relaxed_in": "r²SCAN+U (U = 2.3 eV on Co)", "before_relaxation": {"source": "a calculated one from the Materials Project", "space_group": "C2/c", "cell": {"a": 6.15, "b": 10.74, "c": 14.29, "beta": 90.21}, "sites": [["Ba", "4e", 0, 0.1681, 0.25], ["Co", "4c", 0.25, 0.25, 0], ["Co", "4e", 0, 0.8328, 0.25], ["Sn", "4a", 0, 0, 0], ["Sn", "4d", 0.25, 0.25, 0.5], ["Sn", "8f", 0.007, 0.4977, 0.3541], ["O", "4e", 0, 0.6468, 0.25], ["O", "8f", 0.0021, 0.3259, 0.4186], ["O", "8f", 0.0071, 0.1642, 0.5769], ["O", "8f", 0.2222, 0.4262, 0.248], ["O", "8f", 0.2376, 0.0861, 0.0812], ["O", "8f", 0.2398, 0.0868, 0.4165]]}}, "values": {"formation_energy_eV_per_atom": -1.969, "energy_above_hull_meV_per_atom": 0, "band_gap_eV": 1.68, "gap_is_direct": true, "least_direct_gap_eV": 1.68, "density_g_per_cm3": 6.62, "volume_Å3_per_atom": 12.63, "magnetic_order": "antiferromagnetic", "kind_of_order_is_decided_in_this_method": true, "net_moment_μB_per_formula_unit": 0.0, "formation_energy_with_spin_orbit_eV_per_atom": -1.964, "band_gap_with_spin_orbit_eV": 1.68, "dimensions_of_bonding": 3, "is_polar": false, "nearest_neighbours_Å": {"Co–O": 1.97, "Sn–O": 2.03, "Ba–O": 2.91}, "neighbours": {"Ba": "12 O at 2.91 to 3.09 Å [BaO₁₂ anticuboctahedron]", "Co1": "6 O (2 at 2.09, 2 at 2.10 and 2 at 2.12 Å) [CoO₆ octahedron, angles 84 to 96°]", "Co2": "5 O (2 at 1.97, 1 at 1.98 and 2 at 2.44 Å) [distorted CoO₅ trigonal bipyramid]", "Sn1 and Sn2": "6 O at 2.05 to 2.09 Å [SnO₆ octahedron, angles 85 to 95°]", "Sn3": "6 O at 2.03 to 2.15 Å [SnO₆ octahedron, angles 78 to 102°]", "O1 and O4": "1 Co at 1.97 to 1.98 Å, 2 Sn at 2.13 to 2.15 Å and 2 Ba at 3.04 to 3.09 Å", "O2 and O5": "2 Sn at 2.03 to 2.05 Å, 1 Co at 2.09 to 2.10 Å and 1 Ba at 2.91 Å", "O3": "2 Sn at 2.05 Å and 2 Co at 2.12 and 2.44 Å", "O6": "3 Sn (1 at 2.07 and 2 at 2.09 Å) and 1 Ba at 2.91 Å"}, "shortest_distances_of_other_pairs_Å": {"Sn–Sn": 2.93, "Co–Sn": 3.04, "Ba–Co": 3.5, "Ba–Sn": 3.79, "Co–Co": 3.93}, "lowest_mixture_of_other_formulas": [{"formula": "SnO2", "space_group": "P4_2/mnm", "share_of_atoms": 0.5, "formation_energy_eV_per_atom": -1.968, "structure_is_from": "the Materials Project"}, {"formula": "BaSnO3", "space_group": "Pm-3m", "share_of_atoms": 0.278, "formation_energy_eV_per_atom": -2.552, "structure_is_from": "the Materials Project"}, {"formula": "CoO", "space_group": "P6_3mc", "share_of_atoms": 0.222, "formation_energy_eV_per_atom": -1.233, "structure_is_from": "the Materials Project"}], "energy_above_that_mixture_meV_per_atom": -3}, "notes_on_the_results": {"notes": ["Through its 12 O, Ba shares faces with 6 Sn, edges with 5 Co and 4 Sn, and corners with 6 Ba. Through its 6 O, Co1 shares edges with 2 Ba and 4 Sn, and corners with 2 Co (Co–O–Co 119°) and 4 Sn. Through its 5 O, Co2 shares edges with 3 Ba, and corners with 2 Co (Co–O–Co 119°) and 10 Sn. Through their 6 O, Sn1 and Sn2 each share edges with 2 Ba, 2 Co and 2 Sn, and corners with 2 Co and 4 Sn (Sn–O–Sn 126 to 127°). Through its 6 O, Sn3 shares faces with 3 Ba and 1 Sn, and corners with 5 Co and 4 Sn (Sn–O–Sn 126 to 127°).", "The CoO in the mixture lies 4 meV per atom below its usual form, which is in space group Fm-3m (COD 1533087).", "No other structure of this formula was found to lie lower.", "Occupations of the d shells' natural orbitals, out of 1 for each spin, with U = 2.3 eV on Co: Co1, majority 1.00 × 3, 0.99 × 2 and minority 0.99 × 2, 0.13, 0.12, 0.04; Co2, majority 1.00 × 2, 0.99 × 3 and minority 0.99 × 2, 0.12 × 2, 0.06.", "The electrons with a U may settle in several states, and this is the lowest that a search found in this cell."]}, "run_times": {"relaxation_and_ground_state": ["The learned potential PET-OMat, first guess at the structure, which DFT may not use (36 atoms): 10 s on 4 vCPUs (Intel Xeon).", "r²SCAN+U single point, 4 runs (36 atoms, spin-polarised): from 42 s (24 k-points) to 8.6 min (108 k-points) on 4 vCPUs, summing to 12 min.", "r²SCAN+U single point (36 atoms, 108 k-points, spin-polarised): 79 s on 16 vCPUs (AMD EPYC).", "r²SCAN+U search for the lowest filling of the orbitals, 2 runs (spin-polarised, light settings): 4.1 min (72 atoms, 4 k-points) and 7.3 min (36 atoms, 9 k-points) on 4 vCPUs (AMD EPYC).", "r²SCAN+U relaxation (36 atoms, 24 k-points, spin-polarised, 6 steps): 7 s on one H100 GPU.", "r²SCAN+U single point (36 atoms, 24 k-points, light settings): 25 s on 4 vCPUs (AMD EPYC).", "r²SCAN+U single point, 4 runs (36 atoms, spin-polarised, light settings): from 19 s to 4.5 min (both of those: 24 k-points) on 16 vCPUs (AMD EPYC), summing to 5.7 min.", "r²SCAN+U single point, 7 runs (72 atoms, spin-polarised, light settings): from 58 s (12 k-points) to 1.9 min (18 k-points) on 16 vCPUs (AMD EPYC), summing to 10 min.", "r²SCAN+U single point, 2 runs (72 atoms, spin-polarised): 9 s (12 k-points, light settings) and 63 s (54 k-points) on one H100 GPU.", "r²SCAN+U single point with band energies, 2 runs (72 atoms, spin-polarised): 3.5 min (12 k-points, bands at 10 k-points) and 19 min (54 k-points, bands at 66 k-points) on 16 vCPUs.", "r²SCAN+U single point with band energies (72 atoms, 54 k-points, bands at 30 k-points, spin-polarised): 38 s on one H100 GPU.", "r²SCAN+U+SOC single point with band energies (72 atoms, 12 k-points, bands at 10 k-points): 14 min on 32 vCPUs (AMD EPYC).", "Together these used 20 vCPU-hours and 1.9 min of an H100."]}}